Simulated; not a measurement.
{"series": "surface segregation, as the face changes (dopant: N; its sublattice: Si sites; crystal: 4H-SiC; cover: H)", "what_changes": "the face", "about": "These values are gathered from the members' own records, and the series may have further members that aren't given here. A pair of members is compared in the methods that have both. The methods disagree on it if two put it in opposite orders, each by more than any stated margin, and it's otherwise too close to tell if one is within that margin. Signs are counted likewise. A percentage is null where the mean size is within the margin. Agreement between methods doesn't show that they're right.", "quantities": [{"quantity": "the segregation energy from a deep layer to the lowest site in the outermost layer of the atoms that it replaces, with any cover left in place, in eV", "methods_and_checks": ["Plane-wave PAW DFT on slabs in VASP 6.6.1, with no zero-point terms. The structures were relaxed with r²SCAN+rVV10, and any other method is a single point on those. This sort of step missed our check against measurements. Against 6 measured segregation enthalpies on Si(001) and Ge(001), r²SCAN+rVV10 was off by 0.29 eV on average (53% of their mean size), and too low in 4. On the same structures the error was 0.30 eV (53%) in HSE06-D3(BJ), 0.26 eV (47%) in rev-vdW-DF2, 0.28 eV (51%) in RPBE. Of 9 differences over 0.3 eV between those cases, r²SCAN+rVV10 had the right sign in 8, and was off by 0.39 eV (72%) on average. The references are all one laboratory's, from growth that may not have reached equilibrium, and no compound was checked. These checks, and any counts of repeated searches, are from calculations in our DFT code, another code. On our DFT code's structures for 81 cases, VASP's barriers and energies differed from that code's by a mean 0.016 eV in r²SCAN+rVV10 (1.4% of their mean size), by 0.009 eV or less in HSE06-D3(BJ) and RPBE (under 1%), and by 0.031 eV in rev-vdW-DF2 (3%). In the 38 quickest of 64 cases that were repeated whole, r²SCAN+rVV10's values differed by a median 0.013 eV (1%). But three of those searches ended with another path or site, and had values up to fourfold, or 1.5 eV, apart. RPBE has no dispersion term, so can put a state that dispersion binds, as it does a large adsorbed molecule, far too high. The methods' agreement is therefore also counted without it. "], "members": [{"member": "(000-1)", "note": "Its own record lists a doubt.", "r²SCAN+rVV10": -0.89, "HSE06-D3(BJ)": -1.06, "rev-vdW-DF2": -0.87, "RPBE": -0.84}, {"member": "(0001)", "note": "Its own record lists a doubt.", "r²SCAN+rVV10": -2.03, "HSE06-D3(BJ)": -2.21, "rev-vdW-DF2": -1.86, "RPBE": -1.97}], "agreement": {"margin": 0.03, "all methods but RPBE": {"on_each_member's_sign": {"agree": 2, "disagree": 0}, "on_each_pair's_order": {"agree": 1, "disagree": 0}}, "all methods": {"on_each_member's_sign": {"agree": 2, "disagree": 0}, "on_each_pair's_order": {"agree": 1, "disagree": 0}}, "HSE06-D3(BJ) against r²SCAN+rVV10": {"on_each_member's_sign": {"agree": 2, "disagree": 0}, "on_each_pair's_order": {"agree": 1, "disagree": 0}, "mean_difference": -0.175, "mean_absolute_difference_as_percent_of_the_mean_size": 12.0, "mean_absolute_difference_in_changes_between_members_as_percent_of_their_mean_size": 0.9}, "rev-vdW-DF2 against r²SCAN+rVV10": {"on_each_member's_sign": {"agree": 2, "disagree": 0}, "on_each_pair's_order": {"agree": 1, "disagree": 0}, "mean_difference": 0.095, "mean_absolute_difference_as_percent_of_the_mean_size": 6.5, "mean_absolute_difference_in_changes_between_members_as_percent_of_their_mean_size": 13.2}, "RPBE against r²SCAN+rVV10": {"on_each_member's_sign": {"agree": 2, "disagree": 0}, "on_each_pair's_order": {"agree": 1, "disagree": 0}, "mean_difference": 0.055, "mean_absolute_difference_as_percent_of_the_mean_size": 3.8, "mean_absolute_difference_in_changes_between_members_as_percent_of_their_mean_size": 0.9}}}, {"quantity": "the segregation energy from a deep layer to the lowest site in the second outermost layer of the atoms that it replaces, with any cover left in place, in eV", "methods_and_checks": ["Plane-wave PAW DFT on slabs in VASP 6.6.1, with no zero-point terms. The structures were relaxed with r²SCAN+rVV10, and any other method is a single point on those. This sort of step missed our check against measurements. Against 6 measured segregation enthalpies on Si(001) and Ge(001), r²SCAN+rVV10 was off by 0.29 eV on average (53% of their mean size), and too low in 4. On the same structures the error was 0.30 eV (53%) in HSE06-D3(BJ), 0.26 eV (47%) in rev-vdW-DF2, 0.28 eV (51%) in RPBE. Of 9 differences over 0.3 eV between those cases, r²SCAN+rVV10 had the right sign in 8, and was off by 0.39 eV (72%) on average. The references are all one laboratory's, from growth that may not have reached equilibrium, and no compound was checked. These checks, and any counts of repeated searches, are from calculations in our DFT code, another code. On our DFT code's structures for 81 cases, VASP's barriers and energies differed from that code's by a mean 0.016 eV in r²SCAN+rVV10 (1.4% of their mean size), by 0.009 eV or less in HSE06-D3(BJ) and RPBE (under 1%), and by 0.031 eV in rev-vdW-DF2 (3%). In the 38 quickest of 64 cases that were repeated whole, r²SCAN+rVV10's values differed by a median 0.013 eV (1%). But three of those searches ended with another path or site, and had values up to fourfold, or 1.5 eV, apart. RPBE has no dispersion term, so can put a state that dispersion binds, as it does a large adsorbed molecule, far too high. The methods' agreement is therefore also counted without it. "], "members": [{"member": "(000-1)", "note": "Its own record lists a doubt.", "r²SCAN+rVV10": -0.09, "HSE06-D3(BJ)": -0.12, "rev-vdW-DF2": -0.1, "RPBE": -0.08}, {"member": "(0001)", "note": "Its own record lists a doubt.", "r²SCAN+rVV10": -0.28, "HSE06-D3(BJ)": -0.31, "rev-vdW-DF2": -0.29, "RPBE": -0.28}], "agreement": {"margin": 0.03, "all methods but RPBE": {"on_each_member's_sign": {"agree": 2, "disagree": 0}, "on_each_pair's_order": {"agree": 1, "disagree": 0}}, "all methods": {"on_each_member's_sign": {"agree": 2, "disagree": 0}, "on_each_pair's_order": {"agree": 1, "disagree": 0}}, "HSE06-D3(BJ) against r²SCAN+rVV10": {"on_each_member's_sign": {"agree": 2, "disagree": 0}, "on_each_pair's_order": {"agree": 1, "disagree": 0}, "mean_difference": -0.03, "mean_absolute_difference_as_percent_of_the_mean_size": 16.2, "mean_absolute_difference_in_changes_between_members_as_percent_of_their_mean_size": 0.0}, "rev-vdW-DF2 against r²SCAN+rVV10": {"on_each_member's_sign": {"agree": 2, "disagree": 0}, "on_each_pair's_order": {"agree": 1, "disagree": 0}, "mean_difference": -0.01, "mean_absolute_difference_as_percent_of_the_mean_size": 5.4, "mean_absolute_difference_in_changes_between_members_as_percent_of_their_mean_size": 0.0}, "RPBE against r²SCAN+rVV10": {"on_each_member's_sign": {"agree": 2, "disagree": 0}, "on_each_pair's_order": {"agree": 1, "disagree": 0}, "mean_difference": 0.005, "mean_absolute_difference_as_percent_of_the_mean_size": 2.7, "mean_absolute_difference_in_changes_between_members_as_percent_of_their_mean_size": 5.3}}}]}